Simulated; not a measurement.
{"formula": "ZnSnN2", "space_group": "I-42d", "property": "vacancy", "of": {"defect": "Zn vacancy", "charge": 0}, "method": {"name": "r²SCAN supercell, relaxed in a fixed cell", "program": "dft", "known_error": "In 25 pure metals the vacancy's energy was 0.3 eV from the measured one on average and up to 1.1 eV off, and five vacancies other than O's in compounds with a gap were 0.2 to 1.1 eV too low; no alloy or metallic compound was checked, and of magnetic compounds only two oxides, whose O vacancies were 0.3 and 0.9 eV too high."}, "notes": ["It is in a supercell of 80 atoms that repeats every 10.6 Å.", "In the compound the chemical potential of Zn is at most its element's, and wherever it is lower, the vacancy costs less by as much.", "Only the neutral defect was calculated, though in a crystal with a gap a charged one may cost less.", "The values leave out spin–orbit coupling."], "caution": "Some of these results are doubtful; see the notes after them.", "structure": {"cell": {"a": 4.745, "c": 9.575}, "sites": [["Zn", "4a", 0, 0, 0], ["Sn", "4b", 0, 0, 0.5], ["N", "8d", 0.2468, 0.25, 0.125]], "relaxed_in": "r²SCAN", "starting_structure": "a calculated one from the Open Quantum Materials Database"}, "values": {"formation_energy_with_its_atom_put_in_its_element_eV": 5.28, "element_as": "hcp Zn (space group P6_3/mmc)", "change_of_net_moment_muB": 0.0}, "ground_state": {"method": "r²SCAN", "program": "dft", "energy_above_hull_meV_per_atom": 8, "magnetic_order": "none"}, "notes_on_the_results": {"notes": ["With no atom moved, it would take 6.03 eV in a run without spin, and perhaps far less with spin.", "Relaxing moves the nearest atoms: 4 N by between 1.22 Å inwards and 0.24 Å outwards. The distances that shorten by 0.4 Å or more, to under 3.6 Å, are 1 N–N from 3.33 to 1.11 Å, 4 N–Sn from 3.92 to 3.05 Å, 2 N–Sn from 3.96 to 3.47 Å and 2 N–N from 3.36 to 2.46 Å.", "The crystal's gap in r²SCAN is 0.39 eV, and the vacancy leaves no level deep in it, and no free electrons or holes.", "A learned potential (PET-OMat) gave DFT its first guess. It also pushed the atoms around this vacancy to look for other minima, and the lowest that it reached in that way led DFT to the form that counts. Such a search can miss a still lower one. Two further starting structures for DFT had a new bond between two of the vacancy's anions. Those gave no clearly lower form. Also relaxed: the same site from its first guess, 0.15 eV higher (its largest move is N's 0.27 Å); the same site from a starting structure with bonded anions, 0.66 eV higher (its largest move is N's 1.62 Å, its shortest new contact is N–N at 1.21 Å and its highest filled level lies about 0.6 eV above the valence band).", "The remaining notes are on the crystal's structure and ground state.", "The crystal lies 8 meV per atom above another structure of this formula, one from the Materials Project in space group Pna2_1.", "In r²SCAN, a gap as narrow as this crystal's is often half the real one, or less."]}, "run_times": {"this_property": ["The learned potential PET-OMat, relaxations of a supercell with a vacancy (79 atoms, 1 defect position): 32 s on 16 vCPUs (Intel Xeon).", "r²SCAN relaxation in a fixed cell, 6 runs (12 k-points): from 59 s (79 atoms, 4 steps) to 4.7 min (79 atoms, spin-polarised, 11 steps) on 16 vCPUs (AMD EPYC), summing to 14 min.", "r²SCAN single point, 13 runs: from 14 s (8 atoms, 480 k-points) to 3.4 min (79 atoms, 12 k-points, spin-polarised) on 16 vCPUs (AMD EPYC), summing to 22 min.", "r²SCAN single point (8 atoms, 120 k-points): 11 s on 4 vCPUs (AMD EPYC).", "Together these used 9.7 vCPU-hours.", "Its runs, timed or not, include those on the perfect crystal, but not any shared ones behind its element's energy."]}}